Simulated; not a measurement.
{"formula": "Zn", "space_group": "P6_3/mmc", "property": "the optical frequencies, with the atoms that move in each", "method": {"name": "lattice dynamics at Γ, starting from the crystal as relaxed in AM05", "program": "VASP 6.6.1", "run_in": "AM05", "as_run": ["VASP calculated the vibrations at Γ from displacements in AM05, for the relaxed crystal."], "in_general": "The harmonic frequencies at the zone centre of the primitive cell are calculated in the ground state's own method and magnetic order, for a metal or an insulator. They leave out the longitudinal shift, anharmonicity and the rest of the zone, so they can't show that a crystal is stable. Against 15 or more crystals' measurements, r²SCAN's and HSE06's highest frequency was typically 2 or 3% off, more if soft. Our DFT code gives the force constants, or VASP the forces on displaced atoms, from which our own scripts take them. The scripts impose the crystal's symmetry and the acoustic sum rule, and find the modes."}, "notes": ["VASP calculated the vibrations at Γ from displacements in AM05, for the relaxed crystal."], "values": {"lowest_optical_vibration_at_Γ_in_cm⁻¹": 76, "highest_vibration_at_Γ_without_the_longitudinal_shift_in_cm⁻¹": 148}, "structure": {"cell": {"a": 2.598, "c": 4.866}, "sites": [["Zn", "2c", "1/3", "2/3", 0.25]], "relaxed_in": "AM05", "starting_structure": "a measured one from the Crystallography Open Database"}, "notes_on_the_results": {"notes": ["Optical vibrations at Γ in cm⁻¹: 76 (×2), 148.", "The root mean square of all the frequencies at Γ, with the three acoustic ones as zero, is 75 cm⁻¹."]}, "run_times": {"this_calculation": ["VASP, AM05 forces in one displaced cell for Γ phonons, 2 runs (2 atoms, 8,750 k-points): 61 to 99 s each on 16 vCPUs (AMD EPYC)."]}}